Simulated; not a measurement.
{"formula": "Cu2ZnSiS4", "space_group": "Pc", "property": "point defect", "of": {"defect": "N on S's site", "site": ["S", "2a", 0.1566, 0.175, 0.5034]}, "method": {"name": "DD-RSH-CAM supercell at one k-point, with the atoms held where r²SCAN left them after a search in PBEsol, and corrected for its size", "program": "VASP 6.6.1, with our DFT code for the band gap and the permittivities, and pydefect 0.10.1 for the correction", "known_error": "Four deep acceptors' levels were 0.4 to 1.2 eV deeper than measured."}, "notes": ["Only the nearest neighbours are listed, so longer bonds may be left out.", "The remaining notes are on the crystal's structure and ground state.", "r²SCAN puts Cu's and Ag's filled d levels too high, so such a compound's gap is typically 0.6 to 1.1 eV too narrow, and can close."], "caution": "Some of these results are doubtful; see the notes after them.", "structure": {"cell": {"a": 6.112, "b": 6.368, "c": 9.575, "beta": 129.64}, "sites": [["Cu", "2a", 0, 0.1542, 0], ["Cu", "2a", 0.2458, 0.329, 0.7508], ["Zn", "2a", 0.747, 0.3254, 0.2467], ["Si", "2a", 0.5033, 0.1732, 0.499], ["S", "2a", 0.1566, 0.175, 0.5034], ["S", "2a", 0.3762, 0.3297, 0.2586], ["S", "2a", 0.6209, 0.1424, 0.9947], ["S", "2a", 0.8625, 0.3263, 0.7397]], "relaxed_in": "r²SCAN", "starting_structure": "a calculated one from the Materials Project"}, "values": {"host_band_gap_eV": 3.73, "stable_charges": [0, -1], "further_charges_may_be_stable": true, "transition_levels": [{"charges": "0/-1", "above_valence_band_eV": 1.48, "below_conduction_band_eV": 2.25}]}, "ground_state": {"method": "r²SCAN", "program": "our DFT code", "energy_above_hull_meV_per_atom": 0, "magnetic_order": "none"}, "notes_on_the_results": {"notes": ["Charges from +1 to −1 were calculated, in a supercell of 64 atoms whose images lie 11.5 Å apart. There, at one mean-value k-point, away from Γ, VASP relaxed eight defect structures with PBEsol, and then, with r²SCAN, the best at each charge that the defect held. A relaxation stops, often at its first step in the second functional, once it is predicted to gain under 4 meV more in the first or 8 meV in the second, and that gain is counted. One that runs out of steps may have up to 50 meV left. The size correction (after Kumagai and Oba) uses a static permittivity of 8.5 to 9.0 by axis. Of three sites it is on the one that is lowest at a charge of −1, by 0.01 and 0.10 eV in PBEsol. Its other charges were started only there, and on another site its levels may differ. Of the four sites that S has, only three were calculated.", "VASP then ran DD-RSH-CAM on three of the defect's structures and on the perfect cell, with the atoms held. Those are the states that were stable in r²SCAN or might become so, and the hybrid hasn't tested any other charge. The valence-band top is the perfect cell's highest level, moved by r²SCAN's step from its k-point to the true top, and the gap of 3.7 eV is DD-RSH-CAM's by our DFT code. DD-RSH-CAM's share of exact exchange falls from 100% at short range to 15% at long range, which is the inverse of the crystal's electronic permittivity, and is half way between at 0.4 Å. In our tests DD-RSH-CAM gives Cu₂O its measured gap, but makes those of CuCl, CuBr and CuI 0.5 to 0.8 eV too wide.", "As the Fermi level rises through the gap, the defect's charge goes from 0 to −1. (0/−1) lies 1.48 eV above the valence-band top and 2.25 eV below the conduction-band bottom. No positive state was found to be stable in the gap (but no starting structure put a second hole into the first one's distortion).", "Counting from the valence-band top, the study from r²SCAN's energies, in HSE06's gap of 3.1 eV, has (0/−1) at 0.72 eV. That puts (0/−1) 2.34 eV below HSE06's conduction-band bottom. That study's energy at a charge of 0 isn't plain r²SCAN's, whose self-interaction tends to spread a carrier. The trapped hole's energy is taken from its orbital, as calculated in the same structure without that carrier.", "At a charge of −1, it has 1 Si at 1.68 Å, 1 Zn at 1.95 Å and 2 Cu at 2.01 Å, where S had 1 Si at 2.15 Å, 2 Cu at 2.29 Å and 1 Zn at 2.32 Å. At a charge of 0, with one unpaired electron and 83% of the atoms' spin on one Cu, it has 1 Si at 1.71 Å, 2 Cu at 1.96 Å and 1 Zn at 1.99 Å, where S had 1 Si at 2.15 Å, 2 Cu at 2.29 Å and 1 Zn at 2.32 Å.", "At a charge of 0, DD-RSH-CAM leaves a force of 1.1 eV/Å, net of any in the perfect cell, on an atom, so that state might gain up to some tenths of an eV by relaxing. With self-interaction taken out, the study in r²SCAN traps a hole 0.72 eV from the valence-band top, at a charge of 0. Methods can differ by half an eV or more on such a carrier, even on one structure."]}, "run_times": {"this_property": ["Our DFT code, r²SCAN DFPT permittivity and Born charges with their ground state (16 atoms, 54 k-points, further k-points of its own for the field's response): 32 s on 16 vCPUs (AMD EPYC).", "Our DFT code, RPA@r²SCAN dielectric matrix at one q-point with its ground state (16 atoms, 2 k-points, 1,197 empty bands, 150 eV screening cutoff): 21 s on 16 vCPUs (AMD EPYC).", "Our DFT code, DD-RSH-CAM single point (16 atoms, 36 k-points): 90 s on 16 vCPUs (AMD EPYC).", "Our DFT code, DD-RSH-CAM's screened stand-in single point with band energies (16 atoms, 36 k-points, bands at 3 k-points): 3.1 min on 16 vCPUs (Intel Xeon).", "Our DFT code, r²SCAN single point (16 atoms, 36 k-points): 18 s on 4 vCPUs (Intel Xeon Platinum 8488C).", "Our DFT code, HSE06 single point with band energies (16 atoms, 36 k-points, bands at 3 k-points): 1.7 min on 16 vCPUs (AMD EPYC).", "Our DFT code, r²SCAN single point with band energies (16 atoms, 64 k-points, bands at 4 k-points): 24 s on 4 vCPUs (AMD EPYC).", "Our DFT code, r²SCAN DFPT Γ-point phonons, permittivity and Born charges with their ground state (16 atoms, 54 k-points, further k-points of its own for the field's response): 7.7 min on 4 vCPUs (Intel Xeon Platinum 8259CL).", "pydefect, finite-size charge corrections, 15 runs: 2 to 5 s each on 4 vCPUs, summing to 33 s.", "Its runs, timed or not, include those on the perfect crystal, and the semilocal search for the defect's structures."]}}